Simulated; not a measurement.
{"formula": "ZrPd2Ag", "space_group": "Pmmn", "property": "orbital make-up of the electronic states", "method": {"name": "r²SCAN, with Löwdin's projections of the states", "program": "our DFT code", "known_error": "In our tests on 61 crystals, our DFT code and VASP agreed within 0.05 eV on a centre and 1 point on a share nine times in ten, but another choice of orbitals often changes a share by 10 to 60% of itself, and typically moves a centre by 0.1 eV, or by 0.3 for an early metal's d and 0.7 for a metal's p."}, "notes": ["Our DFT code projects the states on free atoms' orbitals, made orthogonal by Löwdin's method, and our own script averages over energy, so counts and shares are approximate.", "A shell's centre is the mean energy of the middle 80% of its filled states, over all its element's atoms, and its marks are the means around their 10% and 90% points. Its count includes its share of the bonds, so a formally empty shell has one too.", "Energies are from the Fermi level, and states are counted down to −12 eV, or −17 for Zr 4d. A shell may have gaps between its marks, so its centre is a mean and needn't be a level. Weight in a distant band can pull a mark far out, and the centre too.", "Densities of states are of both spins, and are converged to about 5%, except beside narrow peaks and in dips. Those at the Fermi level are averaged over about 0.1 eV, so beside a steep edge they take in its tail.", "The rest of the states lies in shells that aren't named, such as most elements' outer s, or in no orbital, as between the atoms. Most metals' empty p shells aren't projected on, so their neighbours' counts and shares take in part of that weight."], "structure": {"origin_choice": 2, "cell": {"a": 4.732, "b": 5.759, "c": 4.92}, "sites": [["Zr", "2a", 0.25, 0.25, 0.1729], ["Pd", "4e", 0.25, 0.5002, 0.6783], ["Ag", "2b", 0.25, 0.75, 0.1878]], "relaxed_in": "r²SCAN", "starting_structure": "a calculated one from the Alexandria database"}, "values": {"filled_shells": {"Zr 4d": {"electrons_per_atom": 2.9, "centre_eV": -2.68, "lower_mark_eV": -5.7, "upper_mark_eV": -0.3}, "Pd 4d": {"electrons_per_atom": 9.3, "centre_eV": -3.23, "lower_mark_eV": -5.1, "upper_mark_eV": -1.9}, "Ag 4d": {"electrons_per_atom": 9.7, "centre_eV": -5.3, "lower_mark_eV": -6.0, "upper_mark_eV": -3.1}}, "states_at_the_fermi_level_per_eV_per_atom": 0.42, "mean_states_per_eV_per_atom_in_ranges_from_the_fermi_level": {"−1.5 to 0 eV": 0.48, "−0.3 to 0 eV": 0.47, "0 to 0.3 eV": 0.4, "0 to 1.5 eV": 0.52}, "shares_at_the_fermi_level_percent": {"Zr 4d": 52, "Pd 4d": 17, "Ag 4d": 3, "the rest": 28}, "states_at_the_fermi_level_per_eV_per_atom_of_its_element": {"Zr 4d": 0.87, "Pd 4d": 0.14, "Ag 4d": 0.051}}, "ground_state": {"method": "r²SCAN", "program": "our DFT code", "energy_above_hull_meV_per_atom": 42, "magnetic_order": "none"}, "notes_on_the_results": {"notes": ["Within 1.5 eV of the Fermi level the density of states, per eV and atom and averaged over about 0.1 eV, is highest (0.90) at +0.95 eV. It stays above half of that from +0.48 to +1.33 eV. Within 1.5 eV of the Fermi level it is lowest (0.28) at the upper end of that range."]}, "run_times": {"this_property": ["Our DFT code, r²SCAN single point with density of states (8 atoms, 336 k-points, 2,352-point k-mesh for the density of states): 19 s on 16 vCPUs (AMD EPYC)."]}}